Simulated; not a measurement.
{"film": "amorphous In–Ga–Zn oxide (In:Ga:Zn = 1:2:1)", "defect": "an added H₂ molecule", "series": "H₂ molecules in amorphous In–Ga–Zn oxide (In:Ga:Zn = 1:2:1), from site to site", "method": "Plane-wave PAW DFT in our DFT code, at the one k-point (¼, ¼, ¼) and at the film's own fixed lattice. r²SCAN found the structures, with the middle of a smooth cutoff at 330 eV in the searches and then at 540 eV. HSE06, DD-PBE0 and HISS are single points at those structures, at 510 eV. DD-PBE0 has 1/ε∞ = 0.287 of exact exchange, by the film's calculated ε∞, and HISS is a double range-separated hybrid. An even number of electrons was relaxed without spin, and then tested for a lower magnetic state in r²SCAN, but in the hybrids only at saddles with a narrow gap. \"HSE06, relaxed\" is no single point, but has each structure converged again in HSE06. At each charge DFT relaxed starting structures about the site, and for a full shell that stayed there a learned potential proposed more. The lowest form at the site was taken, which needn't be the lowest in the cell. Where hops were searched, it then settled, step by step, into any lower minimum that it reaches with its electrons kept, either over less than 0.2 eV or, if that minimum is no hop away, by a way no higher than its lowest hop. Values are for the settled form unless they say otherwise. Only intact H₂ was searched, and a split pair may lie lower. Its turning is treated as a harmonic vibration, which is crude in a wide void. A formation energy has the Fermi level at the conduction edge, counts O from ½O₂ and H from ½H₂ at rest, and has Kumagai and Oba's correction for a charge's images. A level (q/q′) is the Fermi level at which those charges tie. Levels are counted from the same method's conduction edge in the perfect cell, with its atoms at rest, so a negative one is in the gap and a positive one in the band. That edge is at Γ, from a 2×2×2 mesh. Electrons that spread over more than a quarter of the atoms are the band's, and give no value. Atoms' shares and charges, lengths and harmonic wavenumbers are r²SCAN's. A free energy adds the ideal gas and three modes for each atom that comes or goes, and no other change in the film's vibrations or edges. To see whether the glass itself had relaxed, each full shell's form was undone, with any missing O put back in the best of up to 25 holes. A form one hop away wasn't, and may include such a gain. It's the end of one of the lowest few hops, and others may end lower. In, Ga and Zn count as bonded to O within 2.65, 2.35 and 2.5 Å, and to H within 2.45, 2.2 and 2.25. A bond to O is broken or made if it passes that by 0.15 Å on both sides. Coordinates are in Å from the O, the vacant site, the H or the middle of two H.", "film's_making": "The film is modelled by 8 cubic, periodic and stoichiometric cells of 171 atoms, with no surface and no hydrogen of their own. A learned potential cooled each from a melt, at 10 K/ps from 1,900 to 700 K, at no pressure. r²SCAN relaxed the cells to zero pressure, though a cube keeps a shear stress of about 1 GPa, and aged them: it put a vacancy (neutral, and +2) or a proton at each O, or a hydride beside each metal atom, relaxed, undid that and relaxed again, and kept any form that was over 0.04 eV lower with no O–O or metal–metal bond. A wider search can still find lower ones. A sputtered or ALD film isn't made so, and its structure may differ.", "known_errors": "At 34 sites r²SCAN's search was repeated with twice the effort and another seed. Of their 60 forms, 49 kept their energy within 0.05 eV. Seven came out lower, by up to 0.4 eV (about 30% of r²SCAN's gap), and four higher, by up to 0.75. Forms in five compositions were relaxed again in cells eight times as large, in r²SCAN at the lower cutoff and with no new search. Some bare vacancies then gave their electrons to the band, and fell by 0.4 to 1.5 eV (30% of r²SCAN's gap or more), so the small cell can hold forms that a film wouldn't. They were all three neutral ones whose filled level lay within 0.3 eV of the conduction edge, three of 13 from there to 0.7, and seven of nine at +1 within 0.6, but none of 13 deeper forms. With electrons kept at the defect, 39 levels moved by 0.05 eV (root mean square; 4% of that gap), and 81 formation energies by 0.06, but 20 others, in which more than five atoms move over 0.5 Å, by 0.18 (15%). At the same structures, 16 r²SCAN levels differed in VASP by 0.04 eV, and 40 formation energies by 0.07 (root mean squares; 3 and 5% of the gap). From each method's conduction edge, 29 levels lay on average 0.57 eV higher in r²SCAN than in the RPA with G₀W₀'s edge, and 0.40 higher in HSE06 (19 and 14% of G₀W₀'s gap). DD-PBE0's and HISS's differed from the RPA's by 2 and 5% of it (root mean squares), though their gaps are 17% wider.", "lab_check": "We found no measured energy of H₂ in such a film, so that is unchecked. In crystalline ZnO, r²SCAN's harmonic H–H stretch was 1.4% under the one that measured lines imply.", "cell": {"atoms": "In18 Ga36 Zn18 O99", "side_Å": 12.88, "film's_density_g/cm³": 5.66}, "site": "cell 2, site 126, an O that was chosen beside its cell's widest void", "cell's_gap_eV": {"r²SCAN": 1.57, "HSE06": 2.7, "DD-PBE0": 3.76, "HISS": 3.63, "HSE06, relaxed": 2.75}, "charges": [{"charge": "0", "starting_structures": "33, of which 8 went to another place or bonding", "hydrogen_is": "H₂", "hydrogen": [{"nearest_O_Å": 2.412, "other_H_Å": 0.747, "Bader_charge_e": 0.05}, {"nearest_O_Å": 2.635, "other_H_Å": 0.747, "Bader_charge_e": -0.06}], "from_the_chosen_site_Å": 2.84, "film's_change": {"furthest_move": "Zn by 0.61 Å", "move_over_0.5_Å": "1 Zn", "bonds_broken": "1 Zn–O", "bonds_made": "1 Ga–O and 1 Zn–O"}, "atoms_within_3.5_Å_xyz": "H 0.02 0.36 0.10; H -0.02 -0.36 -0.10; O -0.79 -0.16 2.45; O 1.21 2.46 0.02; O 1.86 -0.70 -1.98; O -0.62 1.14 -2.54; In -0.16 -0.87 -2.73; In 2.40 1.26 -1.24; O -0.25 -2.58 -1.50; Ga 0.56 -1.48 2.56; O 0.19 -2.78 1.32; Ga -2.51 -0.76 1.96; O -2.68 -1.85 0.51; In -0.27 2.99 -1.49; O -1.96 2.73 -0.20; O 2.12 -0.51 2.64; In 1.40 -3.13 -0.41", "H's_wavenumbers_cm⁻¹": [4319, 548, 444, 370, 277, 141], "formation_energy_eV": {"r²SCAN": 0.09, "HSE06": 0.21, "DD-PBE0": 0.2, "HISS": 0.16, "HSE06, relaxed": 0.2}, "a_lower_form_one_hop_away": {"hop": "from H₂ to one H on metal and a hydroxyl", "barrier_in_r²SCAN_eV": 0.64, "formation_energy_eV": {"r²SCAN": -0.01, "HSE06": 0.06, "DD-PBE0": 0.04, "HISS": 0.08, "HSE06, relaxed": 0.05}}, "to_add_for_a_free_energy_eV": {"for its H, against 0.05 bar of H₂": {"100 °C": 0.56, "250 °C": 0.75, "400 °C": 0.94}}}], "note_on_the_runs": "A run of rough relaxations has up to four, with the time of all and the steps of the longest.", "run_times": ["rough r²SCAN relaxations of a search, in our DFT code, 12 runs (171 to 173 atoms): 60 to 559 s each on 8 vCPUs (AMD EPYC).", "relaxations with a learned potential, and not DFT (173 atoms): 7 s on one shared H100.", "r²SCAN relaxation and single point, in our DFT code, 2 runs (171 to 173 atoms): 228 to 365 s each on 8 vCPUs (AMD EPYC).", "single points in HSE06, DD-PBE0, HISS, with the search for lower states, in our DFT code, 2 runs (171 to 173 atoms): 43 to 55 s each on one H200.", "HSE06 relaxation and single point, in our DFT code, 2 runs (171 to 173 atoms): 23 to 33 s each on one H200.", "r²SCAN force constants by finite differences, in our DFT code (173 atoms): 454 s on 8 vCPUs (AMD EPYC).", "the molecule H₂ in each method, in our DFT code (2 atoms): 43 s on one H200.", "r²SCAN relaxation and single point, in our DFT code (171 atoms): 14 s on one H200.", "single points in r²SCAN, HSE06, DD-PBE0, HISS, with the search for lower states, in our DFT code (171 atoms): 134 s on one H200.", "single points in HSE06, with the search for lower states, in our DFT code (171 atoms): 43 s on one H200."]}